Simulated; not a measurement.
{"formula": "Cu2InAlTe4", "space_group": "I-42m", "property": "point defect", "of": {"defect": "Cu vacancy"}, "method": {"name": "HSE06 supercell at one k-point, with the atoms held where r²SCAN+rVV10 left them after a search in PBEsol, and corrected for its size", "program": "VASP 6.6.1, with our DFT code for the band gap and the permittivities, and pydefect 0.10.1 for the correction"}, "notes": ["Charges from +1 to −1 were calculated, in a supercell of 48 atoms whose images lie 11.4 Å apart. There, at one mean-value k-point, away from Γ, VASP relaxed six defect structures with PBEsol, and then, with r²SCAN+rVV10, the best at each charge that the defect held. A relaxation stops, often at its first step in the second functional, once it is predicted to gain under 4 meV more in the first or 8 meV in the second, and that gain is counted. One that runs out of steps may have up to 50 meV left. The size correction (after Kumagai and Oba) uses a static permittivity of 11.5 to 12.0 by axis.", "A shallow level's depth isn't the hybrid's own, since the model takes its mass and permittivity from the study in r²SCAN.", "The remaining notes are on the crystal's structure and ground state.", "r²SCAN+rVV10 puts Cu's and Ag's filled d levels too high, so such a compound's gap is typically 0.6 to 1.1 eV too narrow, and can close.", "With spin–orbit coupling a gap in r²SCAN+rVV10 is usually too narrow, so it needn't be nearer the real one than the gap without."], "caution": "Some of these results are doubtful; see the notes after them.", "values": {"host_band_gap_eV": 1.19, "stable_charges": [0, -1], "transition_levels": [{"charges": "0/-1", "above_valence_band_eV": 0.05, "below_conduction_band_eV": 1.15, "kind": "shallow acceptor"}]}, "structure": {"cell": {"a": 6.1, "c": 12.197}, "sites": [["Cu", "4d", 0, 0.5, 0.25], ["In", "2a", 0, 0, 0], ["Al", "2b", 0, 0, 0.5], ["Te", "8i", 0.2372, 0.2372, 0.3638]], "relaxed_in": "r²SCAN+rVV10", "starting_structure": "a calculated one from the Alexandria database"}, "ground_state": {"method": "r²SCAN+rVV10", "program": "our DFT code", "energy_above_hull_meV_per_atom": 3, "magnetic_order": "none"}, "notes_on_the_results": {"notes": ["VASP then ran HSE06 on two of the defect's structures and on the perfect cell, with the atoms held. Those are the states that were stable in r²SCAN or might become so, and the hybrid hasn't tested any other charge. The valence-band top is the perfect cell's highest level, moved by r²SCAN's step from its k-point to the true top, and the gap of 1.2 eV is HSE06's by our DFT code. These values leave out spin–orbit coupling, which narrows the ground state's gap by 0.16 eV.", "As the Fermi level rises through the gap, the defect's charge goes from 0 to −1. (0/−1) is shallow: no deeper state of its hole was found, and a hydrogen-like model with a calculated band mass of 0.48 free-electron masses binds it by roughly 0.046 eV. No positive state was found to be stable in the gap.", "Counting from the valence-band top, the study from r²SCAN+rVV10's energies, in the same gap, has (0/−1) shallow, about 0.046 eV from the valence-band top by a hydrogen-like model.", "At a charge of −1, its 4 nearest Te (at first 2.57 Å away) move about 0.1 Å inwards.", "In HSE06 some of the charge is in a band at a charge of 0, so that state is left out.", "These further numbers aren't settled. A state at a charge of 0 isn't counted, since some of the charge is in a band. If it is counted, then by HSE06's own states, at 0 and −1, (0/−1) lies 0.12 eV above the valence-band top. The energy of so spread a hole depends on the cell. At its one k-point, the perfect crystal's highest filled level lies 0.11 eV below the valence-band top, and the hole gains up to 0.10 eV by exchange with itself."], "on_the_method": {"known_error": "This sort of defect wasn't checked systematically, but donors' levels deeper than 0.1 eV were 0.3 eV from measured ones on average, and anion vacancies' 0.5 eV."}}, "run_times": {"this_property": ["Our DFT code, r²SCAN single point, 2 runs (8 atoms): 9 s (75 k-points) and 13 s (200 k-points) on 4 vCPUs (AMD EPYC).", "Our DFT code, r²SCAN single point with band energies, 3 runs (8 atoms): from 9 s (5×5×5 k-mesh, bands at 7 k-points) to 28 s (5×5×5 k-mesh, bands at 70 k-points) on 4 vCPUs, summing to 46 s.", "Our DFT code, HSE06 single point with band energies (8 atoms, 75 k-points, bands at 2 k-points): 67 s on 16 vCPUs (AMD EPYC).", "Our DFT code, r²SCAN DFPT Γ-point phonons, permittivity and Born charges with their ground state (8 atoms, 200 k-points, further k-points of its own for the field's response): 75 s on 16 vCPUs (AMD EPYC).", "pydefect, finite-size charge corrections, 6 runs: 3 to 4 s each on 4 vCPUs (AMD EPYC), summing to 20 s.", "Its runs, timed or not, include those on the perfect crystal, and the semilocal search for the defect's structures."]}}